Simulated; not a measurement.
{"formula": "Ca3AlN3", "space_group": "P2_1/c", "property": "point defect", "of": {"defect": "La on Ca's site", "site": ["Ca", "4e", 0.076, 0.1419, 0.1495]}, "method": {"name": "r²SCAN supercell at one k-point, searched from several starting structures in PBEsol, corrected for its size, and set against HSE06's band edges", "program": "VASP 6.6.1, with our DFT code for the band edges and the permittivity, and pydefect 0.10.1 for the correction"}, "notes": ["Where La has a partly filled d or f shell, its levels are less sure, since r²SCAN misplaces such a shell.", "The remaining notes are on the crystal's structure and ground state.", "The gap in r²SCAN is typically 20 to 30% too narrow, by our tests."], "caution": "Some of these results are doubtful; see the notes after them.", "values": {"host_band_gap_eV": 3.64, "stable_charges": [1, 0], "further_charges_may_be_stable": true, "transition_levels": [{"charges": "+1/0", "above_valence_band_eV": null, "below_conduction_band_eV": null}], "formation_energy_with_fermi_level_at_valence_band_top_eV": {"+1": -1.55, "0": null, "-1": 5.58}, "formation_energy_with_fermi_level_in_mid_gap_eV": 0.27, "growth_for_these_energies": {"favours_the_defect": "most", "chemical_potentials_from_elements_at_0_K_eV": {"La": -1.38, "Ca": -0.51}, "in_equilibrium_with": ["solid Ca₃Al₂N₄ from the Materials Project", "solid Ca₂N from the Materials Project", "solid LaN from our own calculations"]}, "unpaired_electrons": {"+1": 0, "0": 1}}, "structure": {"cell": {"a": 6.854, "b": 6.099, "c": 9.761, "beta": 93.83}, "sites": [["Ca", "4e", 0.076, 0.1419, 0.1495], ["Ca", "4e", 0.3529, 0.7175, 0.8047], ["Ca", "4e", 0.3729, 0.2069, 0.9238], ["Al", "4e", 0.1601, 0.5904, 0.0601], ["N", "4e", 0.1033, 0.0389, 0.3823], ["N", "4e", 0.2585, 0.6242, 0.5288], ["N", "4e", 0.3397, 0.0685, 0.6762]], "relaxed_in": "r²SCAN", "starting_structure": "a calculated one from the Materials Project"}, "ground_state": {"method": "r²SCAN", "program": "our DFT code", "energy_above_hull_meV_per_atom": 0, "magnetic_order": "none"}, "notes_on_the_results": {"notes": ["Charges from +1 to −1 were calculated, in a supercell of 112 atoms whose images lie 12.2 Å apart. There, at one mean-value k-point, away from Γ, VASP relaxed 13 defect structures with PBEsol, and then, with r²SCAN, the best at each charge that the defect held. A relaxation stops, often at its first step in the second functional, once it is predicted to gain under 4 meV more in the first or 8 meV in the second, and that gain is counted. One that runs out of steps may have up to 50 meV left. The size correction (after Kumagai and Oba) uses a static permittivity of 15 to 22 by axis. Of three sites it is on the one that is lowest at a charge of +1, by 0.18 and 0.34 eV in PBEsol. Its other charges were started only there, and on another site its levels may differ.", "Aligned by the mean electrostatic potential, HSE06's valence-band top lies 0.52 eV below r²SCAN's, and its conduction-band bottom 0.01 eV above r²SCAN's, whose gap is 3.10 eV with the supercell's settings. Unless it is said below, a deep level stays put while those edges move, so its depth changes by that edge's shift.", "It isn't known whether the defect can turn negative.", "At a charge of +1, it has 5 N at 2.36 to 2.80 Å, where Ca had 5 N at 2.35 to 2.79 Å. At a charge of 0 the defect has the localised electron. 32% of its orbital is on one La, with 28% in all on two Ca and 7% on one N nearby. The La's 6 bonds to N, of 2.36 to 3.32 Å, lengthen by between 0.02 and 0.09 Å.", "The following capture's numbers are only for information, and aren't settled, since the energy of one of its two charges isn't. At a charge of 0 the defect can capture a hole from the valence-band top, which frees 3.17 eV. The atoms then move, by 2.2 amu^½ Å in mass-weighted distance, and give 0.82 eV to phonons, so the emission peaks at 2.35 eV. Of that relaxation, 0.21 eV is the correction for the cell's size, mostly for the ions' polarisation beyond it. The motion and its forces are only those within the cell. By the forces that set off that motion, the phonons' mean energy is 57 meV, and so the Huang–Rhys factor is 14. That makes the band 0.51 eV wide at half its height in the cold, and 0.57 eV at 300 K. The two states' parabolas cross 1.7 eV up, which is the classical barrier to capture without light. Any error in HSE06's gap passes into these energies.", "At a charge of 0 the electron settles on La, whose empty 4f levels r²SCAN puts too low, so that charge's energy and levels aren't settled.", "These numbers aren't settled, and are only for information. With the Fermi level at the valence-band top, the formation energy came out at 1.62 eV at a charge of 0. A localised carrier's energy is from an orbital of the distorted cell without it, and moves with its band edge from r²SCAN to HSE06. Counted from the valence-band top, the runs put the level (+1/0) at 3.17 eV.", "N₂ is taken as no richer than at 1000 K and 1 bar, and all else is at 0 K. With the Fermi level less than 1.55 eV above the valence-band top its energy is below zero, so it would form until it had pushed the Fermi level back.", "Only the nearest neighbours are listed, so longer bonds may be left out. HSE06 often makes so wide a gap too narrow, by a few tenths of an eV or, in the widest, by over 2 eV, so levels may lie further from one edge or both than is given, and one just inside the true gap may be missed. The edges' error also passes into the formation energies of charged states, and of those with a shallow or localised carrier."], "on_the_method": {"known_error": "Twenty donors' levels were 0.15 eV from measured ones on average, but the seven deeper than 0.1 eV were 0.4 off and the worst 1.4; formation energies were 0.5 eV off for Schottky and Frenkel pairs, nearly all in halides, and a like calculation of neutral oxygen vacancies was 0.8 eV off."}}, "run_times": {"this_property": ["Our DFT code, r²SCAN single point (28 atoms, 24 k-points): 16 s on 4 vCPUs (AMD EPYC).", "Our DFT code, HSE06 single point with band energies (28 atoms, 18 k-points, bands at 6 k-points): 2.1 min on 16 vCPUs (AMD EPYC).", "Our DFT code, r²SCAN single point with band energies (28 atoms, 48 k-points, bands at 4 k-points): 11 s on 16 vCPUs (AMD EPYC).", "Our DFT code, r²SCAN DFPT Γ-point phonons, permittivity and Born charges with their ground state (28 atoms, 24 k-points, further k-points of its own for the field's response): 81 s on 16 vCPUs (AMD EPYC).", "pydefect, finite-size charge corrections, 20 runs: 2 to 5 s each on 4 vCPUs, summing to 61 s.", "Its runs, timed or not, include those on the perfect crystal, and any on an element, but not those behind its hull of competing phases."]}}